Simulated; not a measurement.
{"formula": "Cu3Te4", "space_group": "C2/m", "property": "plasma frequency and Fermi velocity", "method": {"name": "r²SCAN+rVV10", "program": "The DFT code and BoltzTraP2 26.3.1", "known_error": "In our tests on 28 metals, its plasma frequencies missed the measured ones by 13% in the median and were mostly too high, most of all in the magnets Fe and FeSn, at 1.7 and 2.6 times the measured."}, "notes": ["BoltzTraP2 interpolated the bands from 7676 irreducible k-points. The sums over the Fermi surface are at 300 K, without spin–orbit coupling. The plasma frequency is Drude's, unscreened. All electrons are taken to have one mean free path λ, which isn't calculated. Correlations that make electrons heavier are left out."], "structure": {"cell": {"a": 7.397, "b": 4.052, "c": 11.54, "beta": 106.25}, "sites": [["Cu", "2a", 0, 0, 0], ["Cu", "4i", 0.2311, 0, 0.4333], ["Te", "4i", 0.3257, 0, 0.8817], ["Te", "4i", 0.4707, 0, 0.6504]], "relaxed_in": "r²SCAN+rVV10", "starting_structure": "a calculated one from the Alexandria database"}, "values": {"plasma_frequency_eV": 4.02, "rms_fermi_velocity_1e5_m_per_s": 5.85, "resistivity_times_mean_free_path_1e-16_ohm_m2": 19.2, "lowest_plasma_frequency_eV": 2.57, "highest_plasma_frequency_eV": 5.06, "resistivity_times_mean_free_path_along_best_axis_1e-16_ohm_m2": 13.1, "resistivity_times_mean_free_path_along_worst_axis_1e-16_ohm_m2": 39.9}, "ground_state": {"method": "r²SCAN+rVV10", "program": "dft", "energy_above_hull_meV_per_atom": 42, "magnetic_order": "none"}, "notes_on_the_results": {"notes": ["The plasma frequency is 5.06 eV at 5° from [10−1], 4.04 along b and 2.57 at 22° from the normal to the bc plane, with a root mean square of 4.02. On their own k-mesh, these sums have 0.43 states per eV and atom at the Fermi level.", "The resistivity times λ is 13.1 × 10⁻¹⁶ Ω m² at 4° from [10−1], 18.3 along b and 39.9 at 24° from the normal to the bc plane, with a harmonic mean of 19.2."]}, "run_times": {"this_property": ["r²SCAN+rVV10 single point with band energies, 15 runs (7 atoms, 288 k-points): from 9 s (bands at 320 k-points) to 28 s (bands at 1,329 k-points) on 16 vCPUs (AMD EPYC), summing to 4.7 min.", "BoltzTraP2, band interpolation and Boltzmann transport, 4 runs (7 atoms, 7 bands): from 6 s (112 irreducible k-points) to 56 s (2,658 irreducible k-points) on 4 vCPUs (AMD EPYC), summing to 79 s.", "BoltzTraP2, band interpolation and Boltzmann transport (7 atoms, 7 bands, 7,676 irreducible k-points): 4.3 min on 32 vCPUs (AMD EPYC).", "Together these used 3.6 vCPU-hours."]}}